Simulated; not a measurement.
{"formula": "BaMnSi", "space_group": "P4/nmm", "property": "magnetic moments under pressure", "method": {"name": "r²SCAN+rVV10, from cells of slightly less and more volume with the shape and atoms relaxed, at 0 K", "program": "dft", "known_error": "In our tests of r²SCAN on three strongly magnetic metals, the net moment's fall with pressure was within 12% of the measured one in two of them, but three times too small in YFe₂, and in 29 crystals whose d ln m/d ln V was 1 or more, another meta-GGA found no magnetic order in half, and typically differed by a factor of two in the rest."}, "notes": ["The remaining notes are on the crystal's structure and ground state.", "r²SCAN+rVV10 can give a metal moments that are too large, or that the real one lacks, and can choose the wrong order.", "r²SCAN's large moments on Mn made several metals' volumes over 5% too large in our tests."], "caution": "The crystal's structure or ground state is in some doubt; see the notes after the results.", "structure": {"origin_choice": 2, "cell": {"a": 4.41, "c": 7.863}, "sites": [["Ba", "2c", 0.25, 0.25, 0.3307], ["Mn", "2a", 0.75, 0.25, 0], ["Si", "2c", 0.25, 0.25, 0.8229]], "relaxed_in": "r²SCAN+rVV10", "starting_structure": "a calculated one from the Alexandria database"}, "values": {"log_moment_slope_with_log_volume": 0.23, "hydrostatic_bulk_modulus_GPa": 31.1}, "ground_state": {"method": "r²SCAN+rVV10", "program": "dft", "energy_above_hull_meV_per_atom": 0, "magnetic_order": "antiferromagnetic"}, "notes_on_the_results": {"notes": ["With 2% less and more volume (steps of 0.02 in ln V), and the shape and atoms relaxed, in the same magnetic order, the pressure changes by +0.67 and −0.58 GPa, which is a bulk modulus of 31.1 GPa. Each 1% of volume changes a by 0.20% and c by 0.60%.", "The integral of the spin density's size, which is 1.52 μB per atom, changes by −0.50% when squeezed and by +0.43% when stretched, so d ln m/d ln V is 0.23.", "The remaining notes are on the crystal's structure and ground state.", "The crystal's relaxation moved far from the starting structure.", "The crystal's strongest bonds, judged by their lengths, formed layers before its relaxation, and now form a three-dimensional network."]}, "run_times": {"this_property": ["r²SCAN+rVV10 relaxation in a fixed cell, 7 runs (12 atoms, 288 k-points, spin-polarised): from 8 s (1 step) to 39 s (4 steps) on 16 vCPUs, summing to 3.0 min."]}}